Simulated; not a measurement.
{"formula": "BaAg6Au6", "space_group": "Immm", "property": "Mössbauer parameters", "of": {"nucleus": "197Au"}, "method": {"name": "r²SCAN", "program": "dft", "known_error": "Those of linear gold(I) were 11 to 38% too small, and those of square-planar gold(III) up to 1.9 mm/s off, most of all where the measured one is near zero."}, "notes": ["Spin–orbit coupling is left out, which can move the gradients at and beside Au. In our tests it moved some heavy elements' by next to nothing, and Bi's in Bi₂Se₃ by over half.", "Where the asymmetry is near 1, the signs and Vzz's axis say little."], "values": {"sites": {"Au1": {"isomer_shift_mm_per_s": null, "quadrupole_splitting_mm_per_s": -2.71, "Vzz_1e21_V_per_m2": -25.3, "asymmetry": 0.26, "Vzz_axis": "along b"}, "Au2": {"isomer_shift_mm_per_s": null, "quadrupole_splitting_mm_per_s": -2.67, "Vzz_1e21_V_per_m2": -22.6, "asymmetry": 0.85, "Vzz_axis": "at 26° to its shortest bond (to Au)"}}}, "structure": {"cell": {"a": 5.537, "b": 9.617, "c": 9.663}, "sites": [["Ba", "2a", 0, 0, 0], ["Ag", "4g", 0, 0.3566, 0], ["Ag", "4h", 0, 0.2711, 0.5], ["Ag", "4i", 0, 0, 0.357], ["Au", "4j", 0.5, 0, 0.2237], ["Au", "8k", 0.25, 0.25, 0.25]], "relaxed_in": "r²SCAN", "starting_structure": "a calculated one from the Alexandria database"}, "ground_state": {"method": "r²SCAN", "program": "dft", "energy_above_hull_meV_per_atom": 28, "magnetic_order": "none"}, "notes_on_the_results": {"notes": ["The parameters are for atoms at rest. Velocities are for the γ ray of 77.3 keV. The splitting has the sign of eQVzz, for the ground level's tabulated quadrupole moment Q of +547 mb (Stone, IAEA, INDC(NDS)-0833, 2021). A site's number counts its element's sites in the structure's order.", "At Au1 the isomer shift comes out as +1.96 mm/s.", "At Au2 the isomer shift comes out as +1.51 mm/s.", "By Löwdin's projections in the DFT code, Au1's d orbitals hold 9.75 electrons, and dxy + dx²−y² − (dxz + dyz)/2 − dz² is +0.04, with z along the axis of Vzz; Au2's d orbitals hold 9.75 electrons, and dxy + dx²−y² − (dxz + dyz)/2 − dz² is +0.04, with z along the axis of Vzz. These counts move charge from anions to cations, so they compare only between sites with like neighbours, and to about 0.03 electron. A positive imbalance makes Vzz more positive, but uneven p orbitals, which aren't counted, often outweigh it.", "The isomer shift is against a source in Pt, from the density at the nucleus by a straight line that is fitted to the measured shifts of 12 sites. It misses those by nearly a fifth of their range, so the shift isn't given as a value."]}, "run_times": {"this_property": ["r²SCAN single point with electric field gradients (13 atoms, 768 k-points): 78 s on 4 vCPUs (Intel Xeon).", "r²SCAN single point with electric field gradients on a coarser k-mesh as a check (13 atoms, 375 k-points): 84 s on 4 vCPUs (Intel Xeon).", "r²SCAN single point (13 atoms, 375 k-points): 21 s on 16 vCPUs (AMD EPYC).", "Together these used 16 vCPU-minutes."]}}